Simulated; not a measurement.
{"formula": "C13H13ClO5", "space_group": "C2", "property": "spin–orbit splittings at the band edges", "method": {"name": "r²SCAN with spin–orbit coupling", "program": "dft", "known_error": "In our tests on 11 semiconductors with no atom heavier than tellurium, r²SCAN's split-off energies were typically 5% under the measured ones (in Carrier and Wei, arXiv:cond-mat/0403409), while its gaps are usually too narrow, and its spin splittings have had only one test against measurement (Sakano et al., arXiv:1205.3005)."}, "notes": ["The bands, and so the gap, were made self-consistent with spin–orbit coupling, with no atom moved.", "Coordinates of k are in the reciprocal axes of the conventional cell.", "The remaining notes are on the crystal's structure and ground state.", "In a crystal of molecules, the gap in r²SCAN+rVV10 was typically 35 to 45% narrower than by G₀W₀ in our tests."], "structure": {"cell": {"a": 21.778, "b": 9.103, "c": 6.434, "beta": 107.07}, "sites": [["C", "4c", -0.0005, 0, 0.2462], ["C", "4c", 0.0114, 0.268, 0.7602], ["C", "4c", 0.02, 0.4079, 0.2791], ["C", "4c", 0.0282, 0.1412, 0.2756], ["C", "4c", 0.0669, 0.9857, 0.8129], ["C", "4c", 0.0776, 0.2528, 0.8236], ["C", "4c", 0.0842, 0.4158, 0.3568], ["C", "4c", 0.0961, 0.1558, 0.3419], ["C", "4c", 0.1049, 0.1123, 0.8469], ["C", "4c", 0.1233, 0.5496, 0.4303], ["C", "4c", 0.1749, 0.5758, 0.3187], ["C", "4c", 0.2005, 0.9699, 0.9331], ["C", "4c", 0.2182, 0.7051, 0.4176], ["H", "4c", 0.0079, 0.5083, 0.7453], ["H", "4c", 0.0805, 0.912, 0.3119], ["H", "4c", 0.0872, 0.8766, 0.8338], ["H", "4c", 0.0915, 0.6446, 0.4093], ["H", "4c", 0.1088, 0.3479, 0.8535], ["H", "4c", 0.149, 0.5389, 0.6041], ["H", "4c", 0.1866, 0.9061, 0.0556], ["H", "4c", 0.1887, 0.9085, 0.7805], ["H", "4c", 0.189, 0.8049, 0.3994], ["H", "4c", 0.2031, 0.4763, 0.32], ["H", "4c", 0.2119, 0.1321, 0.343], ["H", "4c", 0.2516, 0.9936, 0.9896], ["H", "4c", 0.2541, 0.721, 0.3305], ["O", "4c", 0.0355, 0.8783, 0.2766], ["O", "4c", 0.1219, 0.2923, 0.3853], ["O", "4c", 0.1354, 0.0534, 0.3667], ["O", "4c", 0.1693, 0.1098, 0.9034], ["O", "4c", 0.2471, 0.6809, 0.6415], ["Cl", "4c", 0.137, 0.6168, 0.0328]], "relaxed_in": "r²SCAN+rVV10", "starting_structure": "a measured one from the Crystallography Open Database"}, "values": {"r²SCAN_gap_without_the_coupling_eV": 3.27, "r²SCAN_gap_with_the_coupling_eV": 3.27, "valence_top_at": "Γ", "conduction_bottom_at": "zone-boundary point k = (1, 0, 0)", "valence_spin_splitting_meV": 0, "valence_spin_splitting_coefficient_α_eV_Å": "under 0.05", "conduction_spin_splitting_meV": 0, "conduction_spin_splitting_coefficient_α_eV_Å": "under 0.05"}, "ground_state": {"method": "r²SCAN+rVV10", "program": "dft", "energy_above_hull_meV_per_atom": 221, "magnetic_order": "none"}, "notes_on_the_results": {"notes": ["Without the coupling, neither edge is a threefold level that lies clear of the other bands, so no split-off energy is given.", "Spins at the valence edge: the band's two branches lie within 1 meV of each other. Near Γ they have no splitting that is linear in k, or one with a coefficient under 0.05 eV Å.", "Spins at the conduction edge: the band's two branches lie within 1 meV of each other. Near the zone-boundary point k = (1, 0, 0) they have no splitting that is linear in k, or one with a coefficient under 0.05 eV Å."]}, "run_times": {"this_property": ["r²SCAN single point, 2 runs (64 atoms): 20 s (16 k-points) and 37 s (64 k-points) on 16 vCPUs (Intel Xeon).", "r²SCAN single point with band energies, 2 runs (64 atoms, 16 k-points): 15 s (bands at 11 k-points) and 26 s (bands at 47 k-points) on 16 vCPUs.", "r²SCAN+SOC single point with band energies (64 atoms, 16 k-points, with a search for the band edges over many further k-points): 3.2 min on 16 vCPUs (Intel Xeon).", "Together these used 78 vCPU-minutes."]}}